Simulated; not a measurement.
{"formula": "Ba2AuP", "space_group": "Fm-3m", "property": "spin–orbit splittings at the band edges", "method": {"name": "r²SCAN with spin–orbit coupling", "program": "dft", "known_error": "In our tests on 11 semiconductors with no atom heavier than tellurium, r²SCAN's split-off energies were typically 5% under the measured ones (in Carrier and Wei, arXiv:cond-mat/0403409), while its gaps are usually too narrow, and its spin splittings have had only one test against measurement (Sakano et al., arXiv:1205.3005)."}, "notes": ["The bands, and so the gap, were made self-consistent with spin–orbit coupling, with no atom moved.", "The crystal has an inversion, which with time reversal keeps every level twofold, so no band's spins are split.", "Coordinates of k are in the reciprocal axes of the conventional cell."], "caution": "The crystal's structure or ground state is in some doubt; see the notes after the results.", "structure": {"cell": {"a": 7.822}, "sites": [["Ba", "8c", 0.25, 0.25, 0.25], ["Au", "4a", 0, 0, 0], ["P", "4b", 0.5, 0.5, 0.5]], "relaxed_in": "r²SCAN+rVV10", "starting_structure": "a calculated one from the Alexandria database"}, "values": {"r²SCAN_gap_without_the_coupling_eV": 0.89, "r²SCAN_gap_with_the_coupling_eV": 0.83, "valence_top_at": "L", "conduction_bottom_at": "near k = (0.46, 0, 0)", "valence_spin_splitting_meV": 0, "valence_spin_splitting_coefficient_α_eV_Å": 0, "conduction_spin_splitting_meV": 0, "conduction_spin_splitting_coefficient_α_eV_Å": 0}, "ground_state": {"method": "r²SCAN+rVV10", "program": "dft", "energy_above_hull_meV_per_atom": 33, "magnetic_order": "none"}, "notes_on_the_results": {"notes": ["Without the coupling, neither edge is a threefold level that lies clear of the other bands, so no split-off energy is given.", "The remaining notes are on the crystal's structure and ground state.", "An estimate puts this formula's other structure higher. It rests on a stored DFT result in the DFT code's r²SCAN, shifted by a fit to the scale of the DFT code's r²SCAN+rVV10. Only the shift depends on a structure that a learned potential relaxed.", "At its size, the gap in r²SCAN+rVV10 is typically 20 to 40% too narrow, by our tests, and can be under half the real one."]}, "run_times": {"this_property": ["r²SCAN single point, 2 runs (4 atoms): 7 s (7×7×7 k-mesh) and 8 s (4×4×4 k-mesh) on 4 vCPUs (AMD EPYC).", "r²SCAN single point with band energies, 5 runs (4 atoms, 4×4×4 k-mesh): from 8 s (bands at 14 k-points) to 16 s (bands at 67 k-points) on 4 vCPUs (AMD EPYC), summing to 59 s.", "r²SCAN+SOC single point with band energies (4 atoms, 4×4×4 k-mesh, with a search for the band edges over many further k-points): 9 s on 16 vCPUs (AMD EPYC).", "Together these used 7.3 vCPU-minutes."]}}